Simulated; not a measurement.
{"formula": "RbTlPbF4", "space_group": "I4mm", "property": "orbital make-up of the electronic states", "method": {"name": "r²SCAN, with Löwdin's projections of the states", "program": "our DFT code", "known_error": "In our tests on 61 crystals, our DFT code and VASP agreed within 0.05 eV on a centre and 1 point on a share nine times in ten, but another choice of orbitals often changes a share by 10 to 60% of itself, and typically moves a centre by 0.1 eV, or by 0.3 for an early metal's d and 0.7 for a metal's p."}, "notes": ["Our DFT code projects the states on free atoms' orbitals, made orthogonal by Löwdin's method, and our own script averages over energy, so counts and shares are approximate.", "A shell's centre is the mean energy of the middle 80% of its filled states, over all its element's atoms, and its marks are the means around their 10% and 90% points. Its count includes its share of the bonds, so a formally empty shell has one too.", "What a shell has below the lowest energy that is counted, as in the 2s bands of N, O and F, is left out, so its count can be short.", "Energies are from the valence-band top, and states are counted down to −12 eV, or −17 for Rb 4p, Tl 6s and Pb 6s. A shell may have gaps between its marks, so its centre is a mean and needn't be a level. Weight in a distant band can pull a mark far out, and the centre too.", "The shares of the highest filled and the lowest empty state are means over any states that are degenerate with them. Those within 0.3 eV can differ, since a flatter band nearby can outweigh that state.", "The rest of the states lies in shells that aren't named, such as most elements' outer s, or in no orbital, as between the atoms. Most metals' empty p shells aren't projected on, so their neighbours' counts and shares take in part of that weight.", "These states are calculated without spin–orbit coupling, which would split Pb 6p, Rb 4p and Tl 6p.", "The remaining notes are on the crystal's structure and ground state.", "Without spin–orbit coupling, the gap in r²SCAN of a halide of Tl or Pb is typically about 10% too narrow.", "With spin–orbit coupling a gap in r²SCAN is usually too narrow, so it needn't be nearer the real one than the gap without."], "values": {"filled_shells": {"Rb 4p": {"electrons_per_atom": 6.0, "centre_eV": -7.98, "lower_mark_eV": -8.1, "upper_mark_eV": -7.7}, "Tl 6s": {"electrons_per_atom": 1.7, "centre_eV": -2.68, "lower_mark_eV": -4.5, "upper_mark_eV": -0.2}, "Tl 6p": {"electrons_per_atom": 0.6, "centre_eV": -2.29, "lower_mark_eV": -5.9, "upper_mark_eV": -0.3}, "Pb 6s": {"electrons_per_atom": 1.8, "centre_eV": -5.12, "lower_mark_eV": -7.4, "upper_mark_eV": -0.6}, "Pb 6p": {"electrons_per_atom": 0.8, "centre_eV": -3.52, "lower_mark_eV": -4.6, "upper_mark_eV": -1.6}, "F 2p": {"electrons_per_atom": 5.7, "centre_eV": -2.48, "lower_mark_eV": -4.3, "upper_mark_eV": -1.2}}, "shares_within_0.3_eV_of_the_valence_band_top_percent": {"F 2p": 52, "Tl 6s": 34, "Tl 6p": 6, "Pb 6s": 6, "Pb 6p": 1, "the rest": 1}, "shares_within_0.3_eV_of_the_conduction_band_bottom_percent": {"Tl 6p": 42, "Pb 6p": 34, "F 2p": 10, "Tl 6s": 2, "Pb 6s": 2, "the rest": 10}, "shares_of_the_highest_filled_state_percent": {"F 2p": 55, "Tl 6s": 33, "Tl 6p": 7, "Pb 6p": 4, "the rest": 1}, "shares_of_the_lowest_empty_state_percent": {"Tl 6p": 44, "Pb 6p": 33, "F 2p": 10, "Tl 6s": 1, "Pb 6s": 1, "the rest": 10}}, "structure": {"cell": {"a": 4.044, "c": 17.61}, "sites": [["Rb", "2a", 0, 0, 0], ["Tl", "2a", 0, 0, 0.3305], ["Pb", "2a", 0, 0, 0.6814], ["F", "2a", 0, 0, 0.4581], ["F", "2a", 0, 0, 0.8381], ["F", "4b", 0, 0.5, 0.1189]], "relaxed_in": "r²SCAN", "starting_structure": "a calculated one from the Alexandria database"}, "ground_state": {"method": "r²SCAN", "program": "our DFT code", "energy_above_hull_meV_per_atom": 69, "magnetic_order": "none"}, "notes_on_the_results": {"notes": ["The highest energy at which Rb 4p holds most of the states is −7.73 eV, with no empty range between that and the next filled states."]}, "run_times": {"this_property": ["Our DFT code, r²SCAN single point with density of states (7 atoms, 7×7×7 k-mesh, 14×14×14 k-mesh for the density of states): 10 s on 16 vCPUs (AMD EPYC)."]}}